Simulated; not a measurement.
{"formula": "Rb2Ca2Si3O9", "space_group": "Pc", "property": "electronic permittivity and Born charges", "method": {"name": "HSE06 perturbation theory, with the ions held, on the structure from r²SCAN", "program": "dft", "known_error": "In our tests of HSE06 on 19 crystals without moments, the electronic permittivity was typically 2% from the measured one, and at worst 35% too low."}, "notes": ["The indices and the reflectance, at normal incidence, hold well below the gap and above the vibrations, and the polarisability is by Clausius and Mossotti's relation. A single permittivity is a mean over directions, and the single index and the reflectance follow from the mean electronic permittivity. The principal indices are listed lowest first, and the birefringence is their spread.", "Tensors have x along a and y in the plane of a and b, and a Born tensor is that of the atom at its site's listed position, with a row for each direction of the field. An element's sites are numbered in the structure's order.", "The structure's stability wasn't tested in HSE06.", "The remaining notes are on the crystal's structure and ground state.", "The gap in r²SCAN is typically 20 to 30% too narrow, by our tests."], "values": {"electronic_permittivity": 2.42, "refractive_index": 1.56, "principal_refractive_indices": [1.551, 1.557, 1.562], "birefringence": 0.011, "reflectance_below_the_gap": 0.047, "electronic_polarisability_Å3_per_formula_unit": 19.9, "electronic_permittivity_tensor": [[2.44, 0, -0.01], [0, 2.41, 0], [-0.01, 0, 2.43]], "born_charges_e": [{"site": "Rb1", "mean": 1.22, "tensor": [[1.3, 0.03, -0.04], [0.05, 1.12, -0.09], [-0.04, -0.1, 1.25]]}, {"site": "Rb2", "mean": 1.24, "tensor": [[1.24, 0.11, -0.06], [0.11, 1.34, 0.07], [-0.07, 0.06, 1.13]]}, {"site": "Ca1", "mean": 2.26, "tensor": [[2.46, -0.05, 0.02], [-0.03, 2.09, -0.03], [0.04, 0.01, 2.22]]}, {"site": "Ca2", "mean": 2.32, "tensor": [[2.29, 0.12, 0.08], [0.1, 2.33, -0.23], [0.09, -0.15, 2.33]]}, {"site": "Si1", "mean": 3.06, "tensor": [[2.99, 0.14, -0.07], [-0.22, 3.01, -0.17], [0.06, 0, 3.16]]}, {"site": "Si2", "mean": 3.02, "tensor": [[2.77, -0.11, 0.14], [-0.1, 3.12, 0.02], [-0.01, -0.17, 3.18]]}, {"site": "Si3", "mean": 3.01, "tensor": [[3.23, 0.22, -0.06], [0.14, 2.79, 0.19], [-0.09, 0.06, 3.0]]}, {"site": "O1", "mean": -1.81, "tensor": [[-1.95, -0.24, 0.32], [-0.22, -1.35, 0.37], [0.33, 0.35, -2.14]]}, {"site": "O2", "mean": -1.81, "tensor": [[-1.71, -0.22, -0.57], [-0.19, -1.5, -0.28], [-0.57, -0.3, -2.22]]}, {"site": "O3", "mean": -1.8, "tensor": [[-1.94, 0.39, 0.1], [0.5, -1.79, -0.37], [0.13, -0.38, -1.66]]}, {"site": "O4", "mean": -1.74, "tensor": [[-1.81, 0.39, -0.2], [0.36, -1.94, 0.05], [-0.16, -0.02, -1.48]]}, {"site": "O5", "mean": -1.79, "tensor": [[-2.15, -0.38, 0.36], [-0.35, -1.59, -0.01], [0.31, -0.04, -1.64]]}, {"site": "O6", "mean": -1.8, "tensor": [[-1.24, 0.14, -0.11], [0.11, -1.95, 0.93], [-0.07, 0.97, -2.2]]}, {"site": "O7", "mean": -1.79, "tensor": [[-1.34, 0.05, 0.04], [0.01, -1.9, -0.53], [0.02, -0.52, -2.12]]}, {"site": "O8", "mean": -1.78, "tensor": [[-2.18, 0.36, 0.1], [0.35, -1.62, -0.31], [0.06, -0.29, -1.55]]}, {"site": "O9", "mean": -1.8, "tensor": [[-1.95, -0.7, -0.04], [-0.67, -2.18, -0.25], [-0.05, -0.31, -1.27]]}]}, "structure": {"cell": {"a": 6.605, "b": 7.408, "c": 12.115, "beta": 119.18}, "sites": [["Rb", "2a", 0, 0.0904, 0], ["Rb", "2a", 0.3882, 0.1597, 0.374], ["Ca", "2a", 0.4342, 0.3338, 0.6873], ["Ca", "2a", 0.9028, 0.4349, 0.4184], ["Si", "2a", 0.4357, 0.3625, 0.9572], ["Si", "2a", 0.6758, 0.0848, 0.1804], ["Si", "2a", 0.9907, 0.2433, 0.7246], ["O", "2a", 0.0368, 0.3232, 0.6161], ["O", "2a", 0.2493, 0.2144, 0.8533], ["O", "2a", 0.3017, 0.4933, 0.0067], ["O", "2a", 0.4525, 0.042, 0.6368], ["O", "2a", 0.5515, 0.4653, 0.8849], ["O", "2a", 0.6315, 0.2338, 0.0686], ["O", "2a", 0.7667, 0.1794, 0.3153], ["O", "2a", 0.8277, 0.3532, 0.7642], ["O", "2a", 0.896, 0.0334, 0.6861]], "relaxed_in": "r²SCAN", "starting_structure": "a calculated one from the Materials Project"}, "ground_state": {"method": "r²SCAN", "program": "dft", "energy_above_hull_meV_per_atom": 0, "magnetic_order": "none"}, "run_times": {"this_property": ["HSE06 single point (32 atoms, 6 k-points): 25 s on 16 vCPUs (AMD EPYC).", "HSE06 DFPT permittivity and Born charges with their ground state (32 atoms, 6 k-points, further k-points of its own for the field's response): 78 s on 16 vCPUs (AMD EPYC).", "Together these used 27 vCPU-minutes."]}}